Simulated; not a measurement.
{"formula": "Ca2TeF2", "space_group": "I4/mmm", "property": "lattice thermal conductivity", "of": {"temperature_K": 300}, "method": {"name": "the phonons' Boltzmann equation with three-phonon, four-phonon and isotope scattering, and wave-like tunnelling between branches, on forces from r²SCAN", "program": "The DFT code, phono3py 4.13 and FourPhonon 1.3, with our own scripts for the force constants", "known_error": "In our test of r²SCAN near 300 K on 44 crystals that are bonded in three dimensions, it lay typically 13% above single crystals' measured values and 50% above polycrystals', and one in ten was off by a factor of 2."}, "notes": ["The crystal is taken as perfectly ordered, and any mixing of its elements on one kind of site, as in a solid solution, would usually lower the conductivity, and greatly if their masses differ widely.", "The conductivity is a mean over directions, for the perfect lattice as it is at 0 K, whether or not that survives to this temperature.", "The force constants were fitted to the forces in 102 randomly displaced supercells, with Born charges found by perturbation theory with r²SCAN.", "The strongest bonds set the cubic forces' share, which says little of a loosely held atom.", "The carriers' medians are weighted by the heat that each mode carries, and that of the free path needn't be the product of the other two. These medians follow whichever modes still carry the heat, so more scattering can raise them.", "Branches are counted from the lowest at each wavevector.", "The phonons' mesh has 2,890 wavevectors, and a listed mode's share of the heat is that of all its equivalent wavevectors together. The modes nearest Γ also stand for the longer waves that the mesh misses, so their shares, and those of the lowest frequencies, depend on the mesh.", "Tunnelling between branches is in the conductivity, and is left out of the shares of the heat and of the medians.", "Wavevectors q are in the reciprocal axes of the conventional cell.", "The values leave out spin–orbit coupling.", "The remaining notes are on the crystal's structure and ground state.", "The gap in r²SCAN is typically 20 to 30% too narrow, by our tests."], "structure": {"cell": {"a": 3.957, "c": 12.455}, "sites": [["Ca", "4e", 0, 0, 0.351], ["Te", "2a", 0, 0, 0], ["F", "4d", 0, 0.5, 0.25]], "relaxed_in": "r²SCAN", "starting_structure": "a calculated one from the Alexandria database"}, "values": {"conductivity_W_per_m_K": 4.0, "conductivity_by_axis_W_per_m_K": {"a": 4.5, "b": 4.5, "c": 3.0}, "isotopically_pure_conductivity_W_per_m_K": 4.0, "conductivity_in_100_nm_grains_W_per_m_K": 3.1, "conductivity_by_axis_within_one_100_nm_grain_W_per_m_K": {"a": 3.7, "b": 3.7, "c": 1.8}, "frequency_below_which_heat_is_carried_in_100_nm_grains_cm-1": {"50%": 91, "90%": 278}, "percent_of_heat_by_the_lowest_three_branches_in_100_nm_grains": 54, "lattice_thermal_diffusivity_mm2_per_s": 2.0, "isochoric_heat_capacity_MJ_per_m3_K": 1.95, "heat_carriers": {"median_free_path_nm": 8.0, "median_speed_km_per_s": 2.6, "median_lifetime_ps": 3.5, "percent_of_heat_capacity_that_carries_half_the_heat": 3.4}, "frequency_below_which_heat_is_carried_cm-1": {"50%": 67, "90%": 264}, "percent_of_heat_by_frequency_cm-1": {"0 to 50": 34, "50 to 100": 31, "100 to 150": 11, "150 to 200": 6, "200 to 250": 7, "250 to 300": 7, "over 300": 5}, "percent_of_heat_by_branch": {"1": 14, "2": 24, "3": 26, "4": 4, "5": 4, "6": 4, "7 to 15": 24}, "modes_that_carry_the_most_heat": [{"branch": 3, "at": "q = (0, 0, 1/5)", "equivalent_wavevectors": 2, "frequency_cm-1": 26, "speed_km_per_s": 4.8, "lifetime_ps": 160, "percent_of_heat": 5.9}, {"branch": 2, "at": "q = (1/17, 0, 1/5)", "equivalent_wavevectors": 8, "frequency_cm-1": 23, "speed_km_per_s": 3.0, "lifetime_ps": 100, "percent_of_heat": 4.8}, {"branch": 3, "at": "q = (1/17, 0, 0)", "equivalent_wavevectors": 4, "frequency_cm-1": 27, "speed_km_per_s": 5.3, "lifetime_ps": 59, "percent_of_heat": 4.6}, {"branch": 2, "at": "q = (1/17, 0, 0)", "equivalent_wavevectors": 4, "frequency_cm-1": 12, "speed_km_per_s": 2.4, "lifetime_ps": 90, "percent_of_heat": 1.4}, {"branch": 1, "at": "q = (1/17, 1/17, 1/5)", "equivalent_wavevectors": 8, "frequency_cm-1": 24, "speed_km_per_s": 2.9, "lifetime_ps": 34, "percent_of_heat": 1.3}, {"branch": 3, "at": "q = (1/17, 1/17, 0)", "equivalent_wavevectors": 4, "frequency_cm-1": 34, "speed_km_per_s": 4.6, "lifetime_ps": 25, "percent_of_heat": 1.2}, {"branch": 2, "at": "q = (1/17, 1/17, 0)", "equivalent_wavevectors": 4, "frequency_cm-1": 23, "speed_km_per_s": 3.3, "lifetime_ps": 40, "percent_of_heat": 1.0}, {"branch": 3, "at": "q = (2/17, 1/17, 1/5)", "equivalent_wavevectors": 16, "frequency_cm-1": 57, "speed_km_per_s": 4.3, "lifetime_ps": 7.3, "percent_of_heat": 1.0}], "heat_capacity_weighted_anharmonic_linewidth_percent_of_frequency": 2.5, "cubic_forces_at_classical_thermal_displacements_percent_of_harmonic": 18, "four_phonon_percent_of_heat_carrying_phonons_scattering": 12, "tunnelling_percent_of_conductivity": 5}, "ground_state": {"method": "r²SCAN", "program": "dft", "energy_above_hull_meV_per_atom": 42, "magnetic_order": "none"}, "notes_on_the_results": {"notes": ["The conductivity would be 15% higher without four-phonon scattering, and 2% lower in the relaxation-time approximation.", "Our own correction for the longest sound waves, which phono3py's mesh samples poorly, gives 9% of the conductivity.", "The grains' walls are taken to scatter every phonon. The conductivity in grains includes 0.18 W/(m K) of tunnelling, which was calculated again with the walls' scattering added to the modes' widths. The values by axis within one grain include tunnelling.", "Tunnelling isn't calculated again for the mean values without four-phonon scattering and with one isotope of each element, but is held at 0.18 W/(m K).", "By the fitted force constants, the lowest optical mode at Γ is 93 cm⁻¹, moving the atoms mostly perpendicular to c, with 48% of its kinetic energy on Te, 35% on Ca and 17% on F; and the lowest mode of the waves that double the cell, at q = (1/2, 0, 1/2), is 33 cm⁻¹, moving the atoms mostly perpendicular to c, with 99% of its kinetic energy on Te. Under 40 cm⁻¹ the fit can be off by tens of cm⁻¹, and can hide a weak instability. A mode can be low because its atoms are heavy, so these shares needn't show which atom is held most loosely.", "A separate calculation of its harmonic spectrum, by frozen waves, found no imaginary mode at its own wavevectors."]}, "run_times": {"this_property": ["Drawing of randomly displaced supercells: 1 s on 4 vCPUs (AMD EPYC).", "r²SCAN single point, 106 runs: from 7 s (20 atoms, 8 k-points) to 32 s (25 atoms, 12 k-points) on 4 vCPUs (Intel Xeon), summing to 27 min.", "r²SCAN DFPT permittivity and Born charges with their ground state (5 atoms, 147 k-points, further k-points of its own for the field's response): 33 s on 4 vCPUs (Intel Xeon).", "phono3py and FourPhonon, phonon Boltzmann transport with three-phonon scattering and randomly sampled four-phonon processes, after a fit of force constants to given forces (5 atoms, 2,890 three-phonon q-points): 2.9 min on 16 vCPUs (AMD EPYC).", "Together these used 2.6 vCPU-hours."]}}